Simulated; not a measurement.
{"film": "amorphous HfO₂", "guest": "Bi", "method": "Plane-wave PAW DFT in our DFT code, at Γ, in fixed periodic cells with one added atom of the guest. Many starts were proposed by a learned potential, and r²SCAN found every structure here, with a cutoff of 330 eV, coarse grids and a held total spin. Energies are single points at those structures, with a free spin and the program's search for lower electronic states, in r²SCAN, r²SCAN+rVV10 and PBEsol at 570 eV, and in HSE06 and DD-PBE0 at 510 eV. (The cutoffs are smooth, and the program's warnings quote their upper ends, 10% higher.) Another method may prefer another site, spin or path than r²SCAN's. DD-PBE0 is PBE0 with 1/ε∞ of exact exchange, here 0.23. A full shell with a wide gap was tested for a magnetic state only in r²SCAN. There is no spin–orbit coupling, and no thermal or zero-point term. A cell's highest filled and lowest empty Kohn–Sham levels are given where they lie at the guest, shifted for its images, which can put them outside the gap.", "cells": "The film is modelled by 6 periodic cells, with no surface, which were chosen from 12 for a low energy and a wide gap. First the learned potential PET-MAD-S 1.6 quenched them from the melt at a median rate of about 70 K/ps, with springs to keep hot anions from pairing. r²SCAN, in an earlier build of our DFT code, then aged each by keeping whichever of over 100 local disturbances lowered it, and r²SCAN+rVV10 relaxed it to zero stress. This record uses 4 of them.", "check_against_measurements": "We found no measured energy of solution or charge level to check these against. Ten ions' bonds in silica, two silicate glasses and As₂Se₃ were a mean of 3.7% from those in X-ray absorption, and mostly too long, which missed our mark of 3%. The measured ions have compensating charges nearby, which these lack, and six are in a glass of another composition.", "known_errors": "Cells scatter by a median 0.14 eV, and in 10 trials another seed's first search moved the stablest energy by a mean of 0.15 eV (each about 6% of a typical one), and at worst by 0.65 eV. In cells four times as large, 9 energies at charge +1 moved by a mean of 0.02 eV (about 1%), 16 at +2 by 0.10 eV (2%), and 10 at higher charges by 0.25 eV (5%), and at worst by 0.53 eV. About a tenth of charged sites have a potential that is centred away from the guest, and can be further off. VASP's r²SCAN, at the same structures, differed from 21 energies of solution by a mean of 0.04 eV (1.5%). A search twice as hard found a site over 0.1 eV lower for 16 of 81 charges, and ended that much higher for 3. Real films have rarer and deeper sites, and other defects, than a few small cells do, and their density may differ.", "film_alone": {"atoms_in_a_cell": {"Hf": 36, "O": 72}, "density_g_per_cm3": 9.71, "r²SCAN_permittivity_at_Γ_as_a_median_of_three_cells": {"static": 19.0, "optical": 4.43}, "gap_at_Γ_eV": {"r²SCAN": 4.46, "r²SCAN+rVV10": 4.43, "PBEsol": 3.91, "HSE06": 5.57, "DD-PBE0": 6.14}}, "definitions": "An energy of solution is that of moving one atom from its own crystal (rhombohedral Bi, relaxed in each semilocal method on a dense mesh), or from the vacuum, to the lowest site found in a cell. Any electrons go to or from the middle of that method's gap. A real contact sets another Fermi level, and each eV higher adds the charge × 1 eV, so a negative energy needn't mean that the metal dissolves. A charge is the whole cell's, and needn't be the guest's oxidation state. Its images are corrected by Kumagai and Oba's scheme. Charges from −1 to +5 were tried. A learned potential relaxed over 100 starts in a cell, in its voids and its bonds, and at each charge r²SCAN relaxed the lowest few and some others. In cell 1 r²SCAN also started from low sites found there for Mo, Ru and Y. In cell 2 r²SCAN also started from low sites found there for Pb, Mg and Ba. In cell 3 r²SCAN also started from low sites found there for In, Tl and Ba. In cell 4 r²SCAN also started from low sites found there for La, In and Nb. The guest replaces no atom, so a slow reaction with the film could end lower. A charge has values only if r²SCAN leaves no loose electron, hole or spin in the film in at least half of the cells, though the film's own bonds may take up or give a pair of electrons. A level under 0 or over the gap lies in a band. Two of the film's atoms count as bonded up to 0.33 Å over their covalent radii's sum, unless both are Si, Ge, B or P and they share two or more N, O or C neighbours. A bond is listed as broken or made only if their distance also changes by over 0.5 Å, and a metal's contacts with metals, Si or Ge aren't listed.", "stablest_charge_at_mid-gap": {"r²SCAN": "+3", "r²SCAN+rVV10": "+3", "PBEsol": "+3", "HSE06": "+3", "DD-PBE0": "+3"}, "its_mean_energy_of_solution_eV": {"from_its_crystal": {"r²SCAN": 1.25, "r²SCAN+rVV10": 0.83, "PBEsol": 0.86}, "from_the_free_atom": {"r²SCAN": -1.03, "r²SCAN+rVV10": -1.71, "PBEsol": -2.04, "HSE06": -1.3, "DD-PBE0": -1.31}}, "references'_moments_μB": {"the_free_atom": 3.0}, "mean_charge_levels_over_the_valence_edge_eV": {"r²SCAN": {"+3/+1": 2.74, "+1/−1": 3.01}, "r²SCAN+rVV10": {"+3/+1": 2.73, "+1/−1": 3.0}, "PBEsol": {"+3/+1": 2.43, "+1/−1": 2.75}, "HSE06": {"+3/+1": 3.47, "+1/−1": 3.76}, "DD-PBE0": {"+3/+1": 3.75, "+1/−1": 4.04}}, "methods_agree_on": {"the_stablest_charge": true, "the_sign_from_its_crystal": true, "the_sign_from_the_free_atom": true}, "by_charge": {"−1": {"mean_from_its_crystal_eV": {"r²SCAN": 3.83, "r²SCAN+rVV10": 3.41, "PBEsol": 3.41}, "mean_from_the_free_atom_eV": {"r²SCAN": 1.55, "r²SCAN+rVV10": 0.87, "PBEsol": 0.51, "HSE06": 2.01, "DD-PBE0": 1.97}, "r²SCAN_lowest_sites": {"cell 1": {"from_its_crystal_eV": 4.95, "charge_correction_in_that_eV": 0.09, "film's_bonds_changed": {"broken": {"Hf–O": 15}, "made": {"Hf–O": 13}}, "neighbours_Å": "O 2.20, Hf 2.88, Hf 2.96, Hf 3.09, Hf 3.37", "guest's_Bader_charge_e": -0.25, "cell's_moment_μB": 0, "highest_filled_level": {"over_the_film's_valence_edge_eV": 2.1, "share_on_the_guest": 0.47}, "atoms_within_3.6_Å_of_the_guest_xyz": "O 1.42 -0.39 1.63; Hf 1.85 -0.55 -2.13; Hf -1.98 0.15 2.20; O -2.85 0.99 0.39; O -0.78 1.80 2.33; Hf 0.04 -3.06 -0.46; O 3.04 -0.34 -0.48; O -0.08 0.07 -3.13; O -0.94 2.27 -1.99; O 2.37 2.04 0.74; Hf 0.67 2.99 1.39; O -2.58 -0.51 -2.15; O 0.70 -2.39 -2.37; O -0.68 -1.37 3.12; O -0.26 -3.19 1.48"}, "cell 2": {"from_its_crystal_eV": 3.42, "charge_correction_in_that_eV": 0.08, "film's_bonds_changed": {"broken": {"Hf–O": 27}, "made": {"Hf–O": 32}}, "neighbours_Å": "O 2.50, Hf 2.88, Hf 2.94, Hf 3.00", "guest's_Bader_charge_e": -0.12, "cell's_moment_μB": 0, "highest_filled_level": {"over_the_film's_valence_edge_eV": 2.05, "share_on_the_guest": 0.41}, "lowest_empty_level": {"over_the_film's_valence_edge_eV": 3.76, "share_on_the_guest": 0.41}, "atoms_within_3.6_Å_of_the_guest_xyz": "O 2.09 1.35 0.26; Hf -1.16 1.60 2.09; O 1.63 -0.72 -2.28; Hf 2.85 -0.44 -0.52; O -2.56 -0.61 -1.37; Hf -2.44 1.41 -1.03; O 2.04 -2.28 -0.09; O -1.43 -0.41 2.71; O -1.50 2.69 0.42; O 2.57 -0.73 1.65; O -0.39 -2.96 1.03; Hf 1.91 1.21 2.41; O -3.05 0.74 1.18; O 1.44 2.16 -2.13; O 0.64 2.77 1.98; Hf 1.43 -2.57 1.91"}, "cell 3": {"from_its_crystal_eV": 3.49, "charge_correction_in_that_eV": 0.09, "film's_bonds_changed": "none", "neighbours_Å": "O 2.27, O 2.73, Hf 3.04, Hf 3.21", "guest's_Bader_charge_e": -0.09, "cell's_moment_μB": 0, "highest_filled_level": {"over_the_film's_valence_edge_eV": 2.8, "share_on_the_guest": 0.43}, "atoms_within_3.6_Å_of_the_guest_xyz": "O 0.74 1.06 -1.86; O -1.68 -1.08 1.85; O 0.87 -2.27 1.28; Hf -2.54 1.29 -1.06; Hf 0.94 2.77 -0.90; O -2.69 -0.78 -1.46; Hf -1.21 -1.96 -2.23; O 2.62 1.86 0.03; O -1.08 2.87 -1.41; O -1.28 1.46 2.80; O 0.59 -1.33 -3.17; O 0.65 3.25 1.10; O -1.82 -2.97 -0.40; Hf -3.08 -1.60 0.46"}, "cell 4": {"from_its_crystal_eV": 3.45, "charge_correction_in_that_eV": 0.09, "film's_bonds_changed": {"broken": {"Hf–O": 11}, "made": {"Hf–O": 13}}, "neighbours_Å": "O 2.38, Hf 2.90, Hf 3.09", "guest's_Bader_charge_e": -0.21, "cell's_moment_μB": 0, "highest_filled_level": {"over_the_film's_valence_edge_eV": 2.61, "share_on_the_guest": 0.51}, "atoms_within_3.6_Å_of_the_guest_xyz": "O 1.15 -1.26 -1.65; O 0.33 2.65 0.63; Hf 0.95 2.31 -1.46; O -1.22 -2.74 -0.74; Hf -2.75 -1.20 0.74; O -1.39 -2.11 2.04; O -2.11 0.20 2.48; O 3.09 -1.06 0.11; O 2.85 1.57 -1.10; O 0.92 -3.28 0.56; O -3.42 0.51 -0.18; O 1.04 0.58 3.26; Hf 1.41 2.24 2.28; Hf -0.57 -0.79 3.40; Hf -0.04 -2.65 -2.39"}}}, "0": {"mean_from_its_crystal_eV": {"r²SCAN": 3.22, "r²SCAN+rVV10": 2.81, "PBEsol": 2.86}, "mean_from_the_free_atom_eV": {"r²SCAN": 0.94, "r²SCAN+rVV10": 0.26, "PBEsol": -0.04, "HSE06": 1.22, "DD-PBE0": 1.2}, "r²SCAN_lowest_sites": {"cell 1": {"from_its_crystal_eV": 4.72, "film's_bonds_changed": "none", "neighbours_Å": "O 2.18, O 2.57, O 2.69, O 2.69, Hf 2.80, Hf 2.87", "guest's_Bader_charge_e": 0.37, "cell's_moment_μB": 1.0, "guest's_Hirshfeld_moment_μB": 0.46, "highest_filled_level": {"over_the_film's_valence_edge_eV": 2.91, "share_on_the_guest": 0.4}, "lowest_empty_level": {"over_the_film's_valence_edge_eV": 3.99, "share_on_the_guest": 0.34}, "atoms_within_3.6_Å_of_the_guest_xyz": "O 0.89 -1.95 -0.40; O -1.19 -2.19 0.65; O -0.62 2.62 0.05; O 1.58 1.78 1.25; Hf 0.76 -1.95 1.86; Hf -1.42 1.79 -1.74; O -2.75 0.77 -0.64; O -1.64 1.10 2.20; O 2.62 -1.12 1.10; O 0.57 2.01 -2.36; O 1.39 -1.07 -2.77; Hf -0.04 2.34 2.35; Hf 1.39 2.94 -0.66; O 0.22 -0.41 3.36; Hf 2.69 -1.71 -1.27; O -1.72 -0.11 -3.02; O 3.39 0.13 -0.85; Hf -2.86 -1.34 -1.55; O -1.17 -2.43 -2.27"}, "cell 2": {"from_its_crystal_eV": 2.78, "film's_bonds_changed": {"broken": {"Hf–O": 27}, "made": {"Hf–O": 32}}, "neighbours_Å": "O 2.21, O 2.63, Hf 3.01, Hf 3.39", "guest's_Bader_charge_e": 0.33, "cell's_moment_μB": 1.0, "guest's_Hirshfeld_moment_μB": 0.52, "highest_filled_level": {"over_the_film's_valence_edge_eV": 2.07, "share_on_the_guest": 0.46}, "lowest_empty_level": {"over_the_film's_valence_edge_eV": 3.27, "share_on_the_guest": 0.4}, "atoms_within_3.6_Å_of_the_guest_xyz": "O -2.09 0.02 -0.71; O 2.10 0.02 -1.59; O 0.10 -2.38 1.57; O 2.47 -1.52 0.50; Hf -2.03 2.10 -0.51; Hf 0.91 -1.46 -2.47; O -0.31 -2.67 -1.35; O -0.89 0.16 3.21; O -2.54 1.39 1.72; Hf -0.59 2.16 2.54; Hf 3.39 0.26 0.09; O -0.90 3.23 0.85; O 2.71 2.01 0.84; O -0.75 -0.87 -3.38"}, "cell 3": {"from_its_crystal_eV": 2.73, "film's_bonds_changed": "none", "neighbours_Å": "O 2.26, O 2.51, O 2.69, Hf 3.15, Hf 3.28", "guest's_Bader_charge_e": 0.36, "cell's_moment_μB": 1.0, "guest's_Hirshfeld_moment_μB": 0.47, "highest_filled_level": {"over_the_film's_valence_edge_eV": 2.35, "share_on_the_guest": 0.46}, "lowest_empty_level": {"over_the_film's_valence_edge_eV": 3.51, "share_on_the_guest": 0.4}, "atoms_within_3.6_Å_of_the_guest_xyz": "O 0.58 1.17 -1.84; O 0.77 -2.02 1.28; O -1.76 -0.88 1.84; O -2.58 -0.52 -1.37; Hf -1.26 -1.84 -2.23; Hf 0.88 2.90 -0.92; O 2.51 1.98 0.05; Hf -2.69 1.56 -1.05; O -1.91 -2.81 -0.39; O 0.52 -1.20 -3.18; O 2.62 -2.12 -0.72; O -1.17 3.01 -1.36; Hf -3.17 -1.43 0.48; O -1.38 1.64 2.82; O 0.54 3.35 1.08; O 0.34 -3.24 -1.51"}, "cell 4": {"from_its_crystal_eV": 2.64, "film's_bonds_changed": {"broken": {"Hf–O": 12}, "made": {"Hf–O": 12}}, "neighbours_Å": "O 2.23, Hf 2.93, Hf 3.19", "guest's_Bader_charge_e": 0.27, "cell's_moment_μB": 1.0, "guest's_Hirshfeld_moment_μB": 0.66, "highest_filled_level": {"over_the_film's_valence_edge_eV": 2.16, "share_on_the_guest": 0.59}, "lowest_empty_level": {"over_the_film's_valence_edge_eV": 3.59, "share_on_the_guest": 0.54}, "atoms_within_3.6_Å_of_the_guest_xyz": "O 1.33 -1.29 -1.23; O 0.68 2.52 0.99; Hf 1.23 2.42 -1.09; O -0.91 -2.95 -0.35; Hf -2.62 -1.11 1.43; O -3.16 0.59 0.42; O -0.98 -1.91 2.44; O -0.40 -0.86 -3.15; O 3.12 -0.90 0.70; Hf 0.17 -2.68 -2.02; O -0.20 2.38 -2.49; Hf 3.14 -0.32 -1.44; O 1.17 -3.17 1.12; O 3.11 1.67 -0.63"}}}, "+1": {"mean_from_its_crystal_eV": {"r²SCAN": 2.28, "r²SCAN+rVV10": 1.85, "PBEsol": 1.82}, "mean_from_the_free_atom_eV": {"r²SCAN": 0.0, "r²SCAN+rVV10": -0.69, "PBEsol": -1.09, "HSE06": 0.07, "DD-PBE0": 0.05}, "r²SCAN_lowest_sites": {"cell 1": {"from_its_crystal_eV": 3.22, "charge_correction_in_that_eV": 0.06, "film's_bonds_changed": {"broken": {"Hf–O": 1}}, "neighbours_Å": "O 2.21, O 2.33, O 2.47, O 2.61, O 2.65, Hf 2.78, Hf 2.90", "guest's_Bader_charge_e": 0.94, "cell's_moment_μB": 0, "highest_filled_level": {"over_the_film's_valence_edge_eV": 1.74, "share_on_the_guest": 0.37}, "atoms_within_3.6_Å_of_the_guest_xyz": "O 1.05 -1.86 -0.57; O -1.30 -1.93 -0.02; O 1.59 1.67 0.89; O -2.43 0.63 -0.73; O -1.39 1.15 1.95; Hf 1.04 -1.93 1.71; O -0.48 2.75 -0.20; Hf -1.24 1.79 -1.92; O 2.85 -1.06 0.82; O 0.39 -0.42 3.18; Hf 0.11 2.48 2.11; O 0.74 1.97 -2.51; O 3.26 0.33 -1.17; Hf -2.72 -1.38 -1.76; O 1.53 -1.08 -2.99; Hf 1.54 3.04 -0.91; O -1.53 -0.09 -3.18"}, "cell 2": {"charge_correction_in_that_eV": 0.07, "film's_bonds_changed": {"broken": {"Hf–O": 27}, "made": {"Hf–O": 33}}, "neighbours_Å": "O 2.29, O 2.30, O 2.30, O 2.65", "guest's_Bader_charge_e": 0.86, "cell's_moment_μB": 0, "highest_filled_level": {"over_the_film's_valence_edge_eV": 1.58, "share_on_the_guest": 0.46}, "atoms_within_3.6_Å_of_the_guest_xyz": "O 0.95 -1.80 1.06; O -1.31 0.78 -1.72; O 0.44 -1.62 -1.57; O -0.10 0.87 2.50; O -1.79 1.92 0.88; Hf -1.99 0.28 2.43; O 3.12 -1.01 -0.18; Hf -1.29 2.76 -1.25; Hf -3.25 0.22 -0.89; O -3.20 -0.66 1.02; Hf 0.22 2.88 1.93; O 2.59 0.55 -2.26; O -1.70 -1.81 2.48"}, "cell 3": {"charge_correction_in_that_eV": 0.09, "film's_bonds_changed": "none", "neighbours_Å": "O 2.22, O 2.28, O 2.50, O 2.67", "guest's_Bader_charge_e": 0.9, "cell's_moment_μB": 0, "highest_filled_level": {"over_the_film's_valence_edge_eV": 1.99, "share_on_the_guest": 0.44}, "atoms_within_3.6_Å_of_the_guest_xyz": "O 0.59 1.21 -1.77; O -1.99 -0.25 -1.09; O 0.85 -1.91 1.37; O -1.69 -0.78 1.91; Hf -1.15 -1.83 -2.20; O 2.48 1.98 0.17; Hf 0.90 2.96 -0.85; O -1.82 -2.71 -0.33; Hf -2.68 1.73 -0.94; O 0.58 -1.16 -3.13; O 2.68 -2.03 -0.64; Hf -3.11 -1.39 0.61; O 0.41 -3.20 -1.46; O -1.13 3.10 -1.30"}, "cell 4": {"from_its_crystal_eV": 2.11, "charge_correction_in_that_eV": -0.01, "film's_bonds_changed": {"broken": {"Hf–O": 16}, "made": {"Hf–O": 19}}, "neighbours_Å": "O 2.30, O 2.35, O 2.40", "guest's_Bader_charge_e": 0.96, "cell's_moment_μB": 0, "highest_filled_level": {"over_the_film's_valence_edge_eV": 2.73, "share_on_the_guest": 0.46}, "atoms_within_3.6_Å_of_the_guest_xyz": "O -0.33 0.75 -2.15; O 0.11 -2.19 -0.84; O -0.82 2.21 0.45; O -0.08 -1.94 2.01; O 2.90 0.01 -0.51; Hf -1.43 -2.53 0.52; O -0.36 0.52 3.12; Hf -1.63 2.25 -1.99; O 2.17 2.54 0.71; Hf 1.80 -2.56 1.74"}}}, "+2": {"mean_from_its_crystal_eV": {"r²SCAN": 1.97, "r²SCAN+rVV10": 1.55, "PBEsol": 1.58}, "mean_from_the_free_atom_eV": {"r²SCAN": -0.31, "r²SCAN+rVV10": -1.0, "PBEsol": -1.33, "HSE06": -0.37, "DD-PBE0": -0.39}, "r²SCAN_lowest_sites": {"cell 1": {"from_its_crystal_eV": 2.6, "charge_correction_in_that_eV": 0.04, "film's_bonds_changed": {"broken": {"Hf–O": 33}, "made": {"Hf–O": 36}}, "neighbours_Å": "O 2.37, O 2.38, O 2.47, O 2.51, O 2.58", "guest's_Bader_charge_e": 1.48, "cell's_moment_μB": 1.0, "guest's_Hirshfeld_moment_μB": 0.52, "highest_filled_level": {"over_the_film's_valence_edge_eV": 2.19, "share_on_the_guest": 0.44}, "lowest_empty_level": {"over_the_film's_valence_edge_eV": 3.4, "share_on_the_guest": 0.4}}, "cell 2": {"from_its_crystal_eV": 1.97, "charge_correction_in_that_eV": 0.3, "film's_bonds_changed": {"broken": {"Hf–O": 27}, "made": {"Hf–O": 34}}, "neighbours_Å": "O 2.20, O 2.20, O 2.27, O 2.69", "guest's_Bader_charge_e": 1.37, "cell's_moment_μB": 1.0, "guest's_Hirshfeld_moment_μB": 0.53, "highest_filled_level": {"over_the_film's_valence_edge_eV": 1.44, "share_on_the_guest": 0.46}, "lowest_empty_level": {"over_the_film's_valence_edge_eV": 2.6, "share_on_the_guest": 0.41}, "atoms_within_3.6_Å_of_the_guest_xyz": "O -1.55 0.72 -1.39; O 0.24 -1.63 -1.46; O 0.72 -1.82 1.14; O -0.30 0.81 2.55; O -1.97 1.99 1.08; O 2.91 -1.02 -0.07; O 2.33 0.53 -2.14; O -3.09 -0.64 0.90; Hf -1.55 2.75 -1.12; Hf -2.22 0.29 2.52; Hf -0.05 2.88 2.05; Hf 1.38 -3.24 -0.56"}, "cell 3": {"from_its_crystal_eV": 1.83, "charge_correction_in_that_eV": 0.33, "film's_bonds_changed": "none", "neighbours_Å": "O 2.21, O 2.36, O 2.65, O 2.66, O 2.69, O 2.70", "guest's_Bader_charge_e": 1.44, "cell's_moment_μB": 1.0, "guest's_Hirshfeld_moment_μB": 0.47, "highest_filled_level": {"over_the_film's_valence_edge_eV": 1.55, "share_on_the_guest": 0.4}, "lowest_empty_level": {"over_the_film's_valence_edge_eV": 2.84, "share_on_the_guest": 0.4}}, "cell 4": {"from_its_crystal_eV": 1.47, "charge_correction_in_that_eV": 0.41, "film's_bonds_changed": {"broken": {"Hf–O": 15}, "made": {"Hf–O": 16}}, "neighbours_Å": "O 2.15, O 2.20, O 2.24, O 2.49, O 2.62", "guest's_Bader_charge_e": 2.02, "cell's_moment_μB": 1.0, "atoms_within_3.6_Å_of_the_guest_xyz": "O 2.12 0.38 -0.12; O 0.23 -1.46 -1.63; O -0.85 1.32 -1.60; O 0.28 -2.31 0.88; O 0.54 2.36 1.02; O 0.53 0.31 2.75; O -1.87 -1.50 1.87; O -3.02 0.54 -0.16; O 1.82 0.26 -2.80; Hf 2.63 2.26 0.39; Hf 1.14 -3.25 -0.81; Hf -0.45 2.21 2.78"}}}, "+3": {"mean_from_its_crystal_eV": {"r²SCAN": 1.25, "r²SCAN+rVV10": 0.83, "PBEsol": 0.86}, "mean_from_the_free_atom_eV": {"r²SCAN": -1.03, "r²SCAN+rVV10": -1.71, "PBEsol": -2.04, "HSE06": -1.3, "DD-PBE0": -1.31}, "r²SCAN_lowest_sites": {"cell 1": {"from_its_crystal_eV": 1.99, "charge_correction_in_that_eV": 0.33, "film's_bonds_changed": {"broken": {"Hf–O": 34}, "made": {"Hf–O": 36}}, "neighbours_Å": "O 2.15, O 2.33, O 2.35, O 2.61, O 2.61, O 2.64", "guest's_Bader_charge_e": 2.01, "cell's_moment_μB": 0, "lowest_empty_level": {"over_the_film's_valence_edge_eV": 3.75, "share_on_the_guest": 0.3}, "atoms_within_3.6_Å_of_the_guest_xyz": "O -1.39 0.94 -1.35; O -1.22 -1.96 -0.27; O -0.73 1.03 1.98; O 1.13 1.64 -1.68; O 2.44 -0.67 -0.63; O 1.21 -1.56 1.76; O 0.95 -1.23 -2.78; O 0.38 3.12 0.53; O -1.62 -1.78 2.18; Hf -0.13 -3.17 1.25; O 1.43 -3.12 -0.16; Hf 2.45 0.26 -2.41; Hf -0.65 2.80 -2.04"}, "cell 2": {"from_its_crystal_eV": 1.35, "charge_correction_in_that_eV": 0.59, "film's_bonds_changed": {"broken": {"Hf–O": 33}, "made": {"Hf–O": 37}}, "neighbours_Å": "O 2.16, O 2.27, O 2.28, O 2.28, O 2.42", "guest's_Bader_charge_e": 1.97, "cell's_moment_μB": 0, "lowest_empty_level": {"over_the_film's_valence_edge_eV": 3.28, "share_on_the_guest": 0.28}, "atoms_within_3.6_Å_of_the_guest_xyz": "O -0.77 -1.32 1.52; O 1.62 -1.43 0.69; O -1.42 -1.48 -0.98; O -2.12 0.82 0.22; O 1.55 0.99 1.58; O 0.54 0.93 -2.56; O -0.39 2.92 -0.10; O 2.09 2.19 -0.53; O -0.58 1.17 2.82; Hf -2.86 0.09 -1.54; Hf -1.66 2.41 1.59; Hf 0.72 2.81 -1.85; Hf 3.22 -0.18 1.37; Hf -1.82 -2.95 0.72; O 2.72 -1.20 -2.01"}, "cell 3": {"from_its_crystal_eV": 1.68, "charge_correction_in_that_eV": 0.72, "film's_bonds_changed": "none", "neighbours_Å": "O 2.18, O 2.21, O 2.24, O 2.54", "guest's_Bader_charge_e": 1.94, "cell's_moment_μB": 0, "lowest_empty_level": {"over_the_film's_valence_edge_eV": 3.17, "share_on_the_guest": 0.33}}, "cell 4": {"from_its_crystal_eV": 0.0, "charge_correction_in_that_eV": 0.45, "film's_bonds_changed": {"broken": {"Hf–O": 15}, "made": {"Hf–O": 19}}, "neighbours_Å": "O 2.15, O 2.18, O 2.18, O 2.59", "guest's_Bader_charge_e": 1.98, "cell's_moment_μB": 0, "atoms_within_3.6_Å_of_the_guest_xyz": "O -0.83 0.73 -1.84; O -0.73 -2.00 -0.50; O 2.12 -0.20 -0.47; O -1.46 2.03 0.69; O 1.43 2.27 0.87; O -0.71 -1.82 2.28; O -0.09 -1.44 -3.06; Hf -2.27 2.15 -1.59; Hf 2.98 1.83 -0.36; O 1.70 2.31 -2.07; O 1.82 -0.91 2.92; Hf -2.02 -2.76 1.00"}}}}, "charges_with_no_value": {"+4": "In r²SCAN a hole lies in the film, or in a new bond between its anions, in most or all of the cells.", "+5": "In r²SCAN a hole lies in the film, or in a new bond between its anions, in most or all of the cells."}, "doubts": ["Some of these results are doubtful; see the notes after them."], "notes_on_the_results": {"doubts": ["At charge −1 in cell 2, the film ends 1.27 eV lower in r²SCAN once the guest is taken out again, and that gain isn't counted.", "At charge 0 in cell 2, the film ends 1.27 eV lower in r²SCAN once the guest is taken out again, and that gain isn't counted.", "At charge +1 in cell 2, the film ends 1.27 eV lower in r²SCAN once the guest is taken out again, and that gain isn't counted.", "At charge +2 in cell 2, the film ends 1.27 eV lower in r²SCAN once the guest is taken out again, and that gain isn't counted.", "At charge +2 in cell 4, in r²SCAN, r²SCAN+rVV10, PBEsol, HSE06 and DD-PBE0, an electron lies in the film, away from the guest.", "At charge +3 in cell 2, the film ends 1.01 eV lower in r²SCAN once the guest is taken out again, and that gain isn't counted."]}, "run_times": ["the guest's starting places, by geometry alone, 4 runs: 5 to 6 s each on 4 vCPUs (AMD EPYC 9755).", "relaxations with a learned potential, and not DFT, 56 runs (109 atoms): 4 to 25 s each on one shared H100.", "relaxations at each charge, in r²SCAN at the searches' cutoff, in our DFT code, 4 runs (109 atoms): 174 to 246 s each on one H100.", "relaxations at each charge, in r²SCAN at the searches' cutoff, in our DFT code, 24 runs (109 atoms): 403 to 4,211 s each on 4 vCPUs (AMD EPYC 9755).", "relaxations of the film with the guest taken out, in r²SCAN at the searches' cutoff, in our DFT code, 13 runs (108 atoms): 204 to 926 s each on 4 vCPUs (AMD EPYC 9755).", "single points in r²SCAN, with the search for lower states, in our DFT code, 12 runs (108 atoms): 105 to 747 s each on 8 vCPUs (AMD EPYC 9755).", "single points in r²SCAN, then r²SCAN+rVV10, then PBEsol, with the search for lower states, in our DFT code, 24 runs (108 to 109 atoms): 116 to 735 s each on 8 vCPUs (AMD EPYC, AMD EPYC 9755).", "single points in HSE06, then DD-PBE0, with the search for lower states, in our DFT code, 4 runs (108 atoms): 16 to 25 s each on one H200.", "single points in HSE06, then DD-PBE0, with the search for lower states, in our DFT code, 20 runs (109 atoms): 18 to 51 s each on one H100.", "the free atom in r²SCAN, in our DFT code (1 atoms): 50 s on 8 vCPUs (AMD EPYC).", "the free atom in r²SCAN+rVV10, in our DFT code (1 atoms): 84 s on 8 vCPUs (AMD EPYC).", "the free atom in PBEsol, in our DFT code (1 atoms): 26 s on 8 vCPUs (AMD EPYC).", "the free atom in HSE06, in our DFT code (1 atoms): 40 s on 8 vCPUs (AMD EPYC).", "the free atom in DD-PBE0, in our DFT code (1 atoms): 44 s on 8 vCPUs (AMD EPYC 9755).", "the guest's own crystal, relaxed in r²SCAN, in our DFT code (2 atoms): 26 s on 8 vCPUs (AMD EPYC).", "the guest's own crystal, relaxed in r²SCAN+rVV10, in our DFT code (2 atoms): 35 s on 8 vCPUs (AMD EPYC).", "the guest's own crystal, relaxed in PBEsol, in our DFT code (2 atoms): 16 s on 8 vCPUs (AMD EPYC)."]}